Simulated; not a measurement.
{"material": "amorphous Si₉₁B₉ oxynitride with 36% N", "family": "silicate glasses and oxynitrides", "design": {"base": "Si", "second": "B", "second_percent": 9, "third": null, "third_percent": 0, "fourth": null, "fourth_percent": 0, "nitrogen": 36}, "nominal_atomic_percent": {"B": 3.39, "N": 22.45, "O": 39.91, "Si": 34.25}, "method": "One cell of this glass, which learned potentials quenched from the melt and DFT then relaxed. One cell's values scatter about the glass's. Springs kept the hot anions from pairing. So fast a quench leaves more disorder than a real glass has, and the composition may really crystallise or unmix. VASP then calculated the cells in r²SCAN+rVV10 at one k-point, without spin. A cell counts as relaxed if no force is over 0.15 eV/Å. A learned potential proposes how the ions follow a strain or a field, and directions in which it slides are pinned. That can leave one cell's modulus a fifth too high. The moduli are Voigt's averages, an upper bound. Neighbours are counted within 1.32 times the cation's usual distance to its three nearest anions, and their means are over the cations. The mean bond length averages each kind of bond's median. The formation energy is from the elements' crystals and molecules, whose runs had their own cutoff and k-meshes, with no correction. The electrons' responses are plain r²SCAN's. The spectrum is of independent electrons on a finer mesh, with the empty bands raised by HSE06's shift. Tauc's line is fitted where α is 30,000 to 200,000 per cm, and no gap is given where it ends well below the cells' lowest transitions. The index is at 633 nm, from ε∞ in a finite field, with that spectrum's dispersion.", "check_against_measurements": {"summary": "Against measurements on dense films and bulk glasses of oxides and oxynitrides, this method's mean error, and its root-mean-square error in a change, were: density 1% low and 5% (45 cases); Young's modulus 18% low and 21% (29 cases); index 1% high and 3% (34 cases); dielectric constant κ 3% low and 37% (76 cases); Tauc gap 13% low and 23% (31 cases, and 1 with no value). Over amorphous materials of all sorts, they were 1% high and 2% for 50 bond lengths, and 1% high and 13% for 53 coordination numbers. No formation energy or thermal conductivity was compared.", "properties": {"density": {"bar": "met", "least_change_taken_as_resolved": "12%"}, "Young's modulus": {"bar": "missed, with an error in a change of 21% (23% among films), against a bar of 11% and 64% for predicting no change", "least_change_taken_as_resolved": "26%"}, "refractive index": {"bar": "missed, with an error in a change of 4.1% among films, against a bar of 3.5% and 19% for predicting no change", "least_change_taken_as_resolved": "7%"}, "dielectric constant κ": {"bar": "missed, with an error in a change of 37% (45% among films), against a bar of 15% and 90% for predicting no change", "least_change_taken_as_resolved": "57%"}, "Tauc gap": {"bar": "missed, with an error in a change of 23%, against a bar of 9% and 39% for predicting no change", "least_change_taken_as_resolved": "26%"}, "mean bond length": {"bar": "missed, with an error in a change of 2.7% among films, against a bar of 2% and 22% for predicting no change", "least_change_taken_as_resolved": "4%"}, "mean coordination number": {"bar": "missed, with an error in a change of 13% (15% among films), against a bar of 10% and 69% for predicting no change", "least_change_taken_as_resolved": "17%"}}}, "caution": "Some of these results are doubtful; see the notes after them.", "atoms_in_the_cell": {"B": 3, "N": 23, "O": 40, "Si": 35}, "density_g_per_cm3": 2.264, "youngs_modulus_gpa": 71.02, "mean_coordination": 3.816, "mean_bond_length_angstrom": 1.657, "formation_energy_ev_per_atom": -2.068, "static_dielectric_constant": 4.604, "refractive_index": 1.605, "tauc_gap_ev": 4.747, "bulk_modulus_gpa": 48.868, "shear_modulus_gpa": 28.232, "electronic_dielectric_constant": 2.528, "hse06_gap_between_levels_at_gamma_ev": 4.531, "failures": [], "structure_from_the_learned_potential": {"cubic_cell_side_angstrom": 11.333, "positions_angstrom": {"B": [[3.267, 8.482, 7.169], [6.294, 4.546, 10.299], [8.831, 2.202, 1.217]], "N": [[7.029, 1.334, 8.916], [3.803, 0.79, 0.339], [6.16, 7.004, 8.962], [9.983, 3.664, 6.938], [7.208, 5.316, 10.798], [2.562, 9.172, 6.075], [4.9, 5.177, 7.331], [2.723, 0.446, 6.689], [6.533, 7.408, 6.623], [1.085, 1.561, 0.231], [3.975, 10.99, 4.219], [7.363, 7.281, 3.822], [1.132, 2.187, 2.931], [1.632, 6.536, 3.563], [9.821, 1.742, 9.37], [1.016, 4.024, 4.997], [6.807, 9.71, 8.609], [10.079, 10.79, 4.331], [10.214, 2.339, 0.831], [10.352, 2.123, 4.505], [11.102, 11.312, 2.232], [2.789, 4.628, 8.41], [1.277, 0.154, 4.765]], "O": [[2.569, 6.057, 1.058], [2.69, 3.327, 10.626], [5.672, 7.374, 0.272], [8.01, 1.778, 0.182], [8.156, 3.678, 4.96], [7.996, 8.13, 10.522], [2.885, 7.334, 7.804], [5.334, 3.867, 9.734], [6.333, 9.04, 2.167], [2.468, 1.122, 9.304], [4.899, 8.404, 4.805], [0.324, 1.996, 7.002], [9.044, 5.963, 5.909], [4.515, 8.963, 7.491], [0.313, 6.46, 6.007], [9.536, 9.166, 8.591], [8.406, 10.834, 10.359], [9.923, 8.405, 6.063], [0.185, 10.223, 7.13], [3.064, 4.439, 3.135], [7.474, 4.777, 7.431], [4.269, 2.417, 7.81], [2.862, 5.801, 5.772], [4.126, 9.295, 1.108], [10.317, 6.848, 3.835], [4.653, 11.303, 8.51], [7.879, 1.084, 4.772], [1.841, 10.202, 0.759], [0.044, 6.735, 1.314], [10.898, 11.149, 10.892], [7.509, 9.85, 4.444], [8.837, 10.716, 6.638], [4.322, 7.019, 2.555], [0.718, 4.236, 1.262], [8.404, 2.411, 2.516], [9.0, 9.185, 2.362], [1.083, 5.541, 10.363], [0.402, 3.37, 9.224], [0.237, 8.843, 2.859], [3.184, 2.311, 4.617]], "Si": [[9.983, 9.647, 7.102], [1.483, 10.631, 6.256], [8.629, 4.469, 6.314], [4.383, 3.91, 8.37], [2.913, 0.754, 4.954], [8.568, 10.97, 5.034], [6.378, 5.963, 7.575], [5.145, 8.101, 1.594], [10.78, 1.481, 10.759], [5.968, 8.376, 7.965], [10.678, 2.667, 8.17], [2.111, 3.26, 3.836], [7.617, 8.794, 3.139], [1.404, 5.703, 5.084], [3.001, 6.017, 2.621], [0.434, 2.683, 1.502], [10.35, 9.926, 2.919], [3.39, 10.647, 0.816], [3.831, 9.582, 4.985], [11.135, 2.994, 5.754], [3.296, 5.834, 7.316], [3.484, 1.01, 8.043], [2.673, 1.694, 10.828], [8.684, 2.356, 4.139], [6.365, 7.716, 5.003], [8.267, 9.433, 9.577], [0.603, 11.224, 0.807], [6.228, 11.305, 8.654], [1.059, 5.675, 0.633], [11.318, 0.78, 3.819], [0.222, 7.238, 2.861], [1.715, 4.232, 9.631], [10.192, 6.95, 5.452], [8.251, 1.122, 10.001], [6.829, 6.948, 10.54]]}}, "structure_relaxed_by_dft": {"cubic_cell_side_angstrom": 11.32, "positions_angstrom": {"B": [[3.25, 8.46, 7.155], [6.305, 4.516, 10.289], [8.822, 2.217, 1.219]], "N": [[6.99, 1.339, 8.933], [3.822, 0.796, 0.328], [6.165, 6.989, 8.954], [9.976, 3.665, 6.942], [7.231, 5.286, 10.769], [2.555, 9.158, 6.061], [4.89, 5.17, 7.314], [2.713, 0.443, 6.687], [6.525, 7.405, 6.611], [1.092, 1.572, 0.233], [3.984, 10.981, 4.219], [7.369, 7.271, 3.819], [1.128, 2.186, 2.931], [1.624, 6.526, 3.554], [9.79, 1.746, 9.359], [1.02, 4.02, 4.998], [6.787, 9.697, 8.624], [10.058, 10.795, 4.308], [10.203, 2.344, 0.831], [10.336, 2.126, 4.506], [11.11, 11.296, 2.215], [2.782, 4.603, 8.39], [1.275, 0.164, 4.764]], "O": [[2.565, 6.064, 1.052], [2.703, 3.334, 10.624], [5.674, 7.322, 0.281], [7.993, 1.794, 0.185], [8.151, 3.678, 4.968], [7.987, 8.111, 10.524], [2.87, 7.318, 7.807], [5.328, 3.868, 9.713], [6.329, 9.018, 2.155], [2.455, 1.133, 9.296], [4.897, 8.391, 4.796], [0.329, 1.995, 7.002], [9.031, 5.962, 5.915], [4.505, 8.935, 7.479], [0.31, 6.459, 6.001], [9.518, 9.155, 8.591], [8.388, 10.824, 10.369], [9.897, 8.403, 6.055], [0.176, 10.215, 7.132], [3.064, 4.432, 3.124], [7.46, 4.769, 7.436], [4.275, 2.4, 7.796], [2.863, 5.805, 5.758], [4.122, 9.264, 1.08], [10.299, 6.835, 3.827], [4.627, 11.274, 8.519], [7.86, 1.083, 4.763], [1.854, 10.199, 0.71], [0.041, 6.743, 1.303], [10.902, 11.153, 10.847], [7.501, 9.83, 4.439], [8.821, 10.712, 6.632], [4.322, 7.004, 2.56], [0.719, 4.242, 1.251], [8.393, 2.423, 2.52], [8.998, 9.174, 2.348], [1.083, 5.545, 10.334], [0.405, 3.333, 9.25], [0.245, 8.84, 2.866], [3.181, 2.313, 4.626]], "Si": [[9.962, 9.639, 7.102], [1.472, 10.615, 6.245], [8.619, 4.468, 6.324], [4.382, 3.897, 8.346], [2.918, 0.754, 4.951], [8.553, 10.959, 5.025], [6.364, 5.961, 7.562], [5.142, 8.076, 1.585], [10.776, 1.504, 10.735], [5.957, 8.363, 7.963], [10.663, 2.662, 8.17], [2.112, 3.257, 3.836], [7.617, 8.773, 3.125], [1.401, 5.698, 5.077], [2.997, 6.008, 2.616], [0.433, 2.689, 1.502], [10.344, 9.925, 2.907], [3.411, 10.629, 0.778], [3.831, 9.571, 4.976], [11.125, 2.994, 5.751], [3.284, 5.823, 7.309], [3.47, 1.005, 8.037], [2.681, 1.7, 10.819], [8.671, 2.359, 4.141], [6.367, 7.709, 4.991], [8.253, 9.419, 9.585], [0.611, 11.217, 0.783], [6.198, 11.291, 8.688], [1.054, 5.681, 0.617], [11.315, 0.79, 3.802], [0.218, 7.234, 2.856], [1.719, 4.222, 9.625], [10.175, 6.947, 5.446], [8.228, 1.127, 9.999], [6.832, 6.912, 10.531]]}}, "notes_on_the_results": {"known_limit": "Over the 6 cells of amorphous Si₉₁B₉ oxynitride with 36% N, 4 of the 20 B atoms have only two neighbours. The learned potential's fast quench often leaves such atoms, so boron's coordination here, and the properties that depend on it, needn't be a real glass's."}, "run_times": ["melt and quench on the learned potential PET-MAD-S 1.6 (with VASP's single points, to correct its pressure), 5 runs (96 to 101 atoms): 5,287 to 7,762 s each on 4 vCPUs (AMD EPYC).", "r²SCAN+rVV10 relaxation in VASP, 6 runs (96 to 104 atoms): 228 to 397 s each on 16 vCPUs (AMD EPYC).", "r²SCAN response to a field in VASP, 4 runs (98 to 104 atoms): 939 to 1,449 s each on 16 vCPUs (AMD EPYC, Intel Xeon).", "r²SCAN+rVV10 force constants in VASP, 4 runs (98 to 104 atoms): 418 to 695 s each on 16 vCPUs (AMD EPYC, Intel Xeon).", "r²SCAN+rVV10 elastic constants in VASP, 6 runs (96 to 104 atoms): 793 to 1,205 s each on 16 vCPUs (AMD EPYC).", "HSE06 levels in VASP, 4 runs (98 to 104 atoms): 84 to 187 s each on 16 vCPUs (AMD EPYC).", "r²SCAN optical spectrum in VASP, 4 runs (98 to 104 atoms): 364 to 649 s each on 16 vCPUs (AMD EPYC).", "melt and quench on the learned potential PET-MAD-S 1.6 (104 atoms): 8,266 s on 4 vCPUs (AMD EPYC)."]}